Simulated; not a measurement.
{"formula": "LaRu2AsN", "space_group": "Cmcm", "property": "optical response and colour of a metal", "method": {"name": "r²SCAN", "program": "dft", "known_error": "In our tests on 21 metals, its reflectance near 633 nm missed the measured one by 4 percentage points in the median, but by 19 to 28 in copper, TiN and AuAl₂, and in an earlier test by 38 in VN."}, "notes": ["The spectrum is that of independent particles, without local fields or spin–orbit coupling. The free electrons' damping isn't calculated, but taken as 0.1 eV. The transitions between bands are smeared by 0.1 eV, and their lifetimes, which would smooth peaks and dips, are left out.", "A reflectance is a flat surface's at normal incidence, and the colour is that of its mirror reflection in daylight. They and ε are means over polarisations. The film is free-standing and has that mean ε, and the sunlight is AM1.5G. The sphere is far smaller than the wavelength, and a value for a range is a mean over photon energy.", "r²SCAN misplaces the f levels of La, so the transitions from or to them are unreliable.", "The lowest plasmon is taken as the first energy at which ε₁ rises through zero with an ε₂ under 2, or under 5 if that zero is sharp. The strongest peak of energy loss can lie far higher. Over 8 eV ε₁ often grazes zero, so the plasmon can be many eV wide, and another zero could have counted. Its energy hasn't been tested against measurement."], "structure": {"cell": {"a": 3.919, "b": 11.339, "c": 7.279}, "sites": [["La", "4c", 0, 0.4546, 0.25], ["Ru", "8f", 0, 0.163, 0.052], ["As", "4c", 0, 0.7295, 0.25], ["N", "4a", 0, 0, 0]], "relaxed_in": "r²SCAN", "starting_structure": "a calculated one, made by putting other elements into a structure from the Materials Project or the Crystallography Open Database and relaxing it with the learned potential PET-OMat"}, "values": {"unscreened_plasma_energy_of_free_electrons_eV": 3.38, "least_unscreened_plasma_energy_over_polarisations_eV": 2.78, "polarisation_of_plasmon_and_onset": "along c", "lowest_plasmon_eV": 15.28, "interband_onset_eV": null, "reflectance_percent": {"450 nm": 48, "550 nm": 53, "633 nm": 54, "650 nm": 53}, "permittivity_at_633_nm": {"ε1": 2.1, "ε2": 24}, "interband_ε2": {"0.5 eV": 60, "0.75 eV": 46, "1 eV": 30, "1.25 eV": 26, "1.5 eV": 22, "2 eV": 24, "3 eV": 15, "5 eV": 7.5}, "colour_CIELAB": {"L*": 78, "a*": 0, "b*": 4, "C*": 4}, "sunlight_absorbed_by_an_opaque_piece_percent": 45, "daylight_through_a_10_nm_film_percent": 23, "width_of_hyperbolic_range_eV": 0.0, "absorption_of_a_small_sphere_in_water_um2_per_um3": {"400 to 700 nm": 14, "700 to 1350 nm": 5.5}, "mean_interband_ε2_from_800_to_2500_nm": 36}, "ground_state": {"method": "r²SCAN", "program": "dft", "energy_above_hull_meV_per_atom": 27, "magnetic_order": "none"}, "notes_on_the_results": {"notes": ["The free electrons' plasma energy is 3.38 eV (2.8 along a, 3.3 along b and 3.9 along c). The plasmon is given for light polarised along c, where the crystal conducts best. That polarisation's ε₁ first rises through zero at 1.11 eV, but with an ε₂ of 19 that is too damped to count as a plasmon. The lowest zero that is sharp, or has little loss, is the plasmon at 15.28 eV.", "For light polarised along c, the ε₂ of the transitions between bands is already over 1 at 0.3 eV, the lowest energy that is looked at, so no onset is given. A clear window, in which it stays under 1 just above the plasmon, is looked for only where the plasmon lies under 5 eV.", "At 633 nm, by axis, ε is 5.0 + 17i along a, −4.2 + 37i along b and 5.4 + 19i along c. Depending on the polarisation, it reflects 47% along a, 65% along b and 49% along c, a contrast of 18 points.", "The absorption of a small sphere of it in water has no strong, clear peak between 0.5 and 5 eV, but rises to 51 μm² per μm³ by 5 eV. The sphere's plasmon needs ε₁ near −3.5 and a small ε₂.", "From 1.90 eV to 4.34 eV, ε₁ is negative for one polarisation and positive for another, and that is the widest of several such stretches. But to count as hyperbolic it has to be larger in size than ε₂ in both, and no such range is 0.05 eV wide. Within that stretch it comes nearest at 2.72 eV, where ε is 2.5 + 13i along a, −5.2 + 15i along b and 5.3 + 15i along c."]}, "run_times": {"this_property": ["r²SCAN single point with independent-particle optics (10 atoms, 400 k-points, 93 empty bands): 36 min on 4 vCPUs (AMD EPYC)."]}}